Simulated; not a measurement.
{"formula": "Zr5Zn3", "space_group": "P4/mmm", "property": "orbital make-up of the electronic states", "method": {"name": "r²SCAN, with Löwdin's projections of the states", "program": "our DFT code", "known_error": "In our tests on 61 crystals, our DFT code and VASP agreed within 0.05 eV on a centre and 1 point on a share nine times in ten, but another choice of orbitals often changes a share by 10 to 60% of itself, and typically moves a centre by 0.1 eV, or by 0.3 for an early metal's d and 0.7 for a metal's p."}, "notes": ["Our DFT code projects the states on free atoms' orbitals, made orthogonal by Löwdin's method, and our own script averages over energy, so counts and shares are approximate.", "A shell's centre is the mean energy of the middle 80% of its filled states, over all its element's atoms, and its marks are the means around their 10% and 90% points. Its count includes its share of the bonds, so a formally empty shell has one too.", "In our tests against measurement (in arXiv:1505.05245 and arXiv:2007.11150), r²SCAN put the d states of Zn and Cd 1.6 to 3.2 eV too high.", "Energies are from the Fermi level, and states are counted down to −17 eV. A shell may have gaps between its marks, so its centre is a mean and needn't be a level. Weight in a distant band can pull a mark far out, and the centre too.", "Densities of states are of both spins, and are converged to about 5%, except beside narrow peaks and in dips. Those at the Fermi level are averaged over about 0.1 eV, so beside a steep edge they take in its tail.", "The rest of the states lies in shells that aren't named, such as most elements' outer s, or in no orbital, as between the atoms. Most metals' empty p shells aren't projected on, so their neighbours' counts and shares take in part of that weight."], "structure": {"cell": {"a": 3.295, "c": 14.65}, "sites": [["Zr", "1a", 0, 0, 0], ["Zr", "2g", 0, 0, 0.2358], ["Zr", "2h", 0.5, 0.5, 0.3796], ["Zn", "1b", 0, 0, 0.5], ["Zn", "2h", 0.5, 0.5, 0.116]], "relaxed_in": "r²SCAN", "starting_structure": "a calculated one from the Alexandria database"}, "values": {"filled_shells": {"Zr 4d": {"electrons_per_atom": 3.3, "centre_eV": -1.57, "lower_mark_eV": -4.1, "upper_mark_eV": -0.4}, "Zn 3d": {"electrons_per_atom": 9.9, "centre_eV": -7.32, "lower_mark_eV": -7.5, "upper_mark_eV": -7.2}}, "states_at_the_fermi_level_per_eV_per_atom": 0.78, "mean_states_per_eV_per_atom_in_ranges_from_the_fermi_level": {"−1.5 to 0 eV": 0.89, "−0.3 to 0 eV": 0.69, "0 to 0.3 eV": 0.79, "0 to 1.5 eV": 0.98}, "shares_at_the_fermi_level_percent": {"Zr 4d": 71, "Zn 3d": 1, "the rest": 29}, "states_at_the_fermi_level_per_eV_per_atom_of_its_element": {"Zr 4d": 0.89, "Zn 3d": 0.013}}, "ground_state": {"method": "r²SCAN", "program": "our DFT code", "energy_above_hull_meV_per_atom": 13, "magnetic_order": "none"}, "notes_on_the_results": {"notes": ["Within 1.5 eV of the Fermi level the density of states, per eV and atom and averaged over about 0.1 eV, is highest (1.77) at +1.40 eV. Within 1.5 eV of the Fermi level it is lowest (0.44) at +0.65 eV."]}, "run_times": {"this_property": ["Our DFT code, r²SCAN single point with density of states (8 atoms, 363 k-points, 2,000-point k-mesh for the density of states): 12 s on 16 vCPUs (AMD EPYC)."]}}